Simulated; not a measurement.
{"formula": "AgCrO2", "space_group": "R-3m", "property": "altermagnetism and spin splitting", "method": {"name": "r²SCAN+U (U = 1 eV on Cr)", "program": "dft", "known_error": "Its classing of a given order agreed with a second analysis for all 137 antiferromagnets in our tests, so it is as sure as the calculated order and structure."}, "notes": ["The remaining notes are on the crystal's structure and ground state.", "In our tests on oxides, the gap in r²SCAN with a U missed measured ones by 0.5 eV on average, and was about as often too wide as too narrow.", "r²SCAN+U can choose the wrong magnetic order, or give one to a crystal that really has none."], "structure": {"cell": {"a": 2.996, "c": 18.548}, "sites": [["Ag", "3a", 0, 0, 0], ["Cr", "3b", 0, 0, 0.5], ["O", "6c", 0, 0, 0.1131]], "relaxed_in": "r²SCAN+U (U = 1 eV on Cr)", "starting_structure": "a measured one from the Crystallography Open Database"}, "values": {"is_altermagnet": false, "largest_spin_moment_within_a_sphere_μB": 2.47}, "ground_state": {"method": "r²SCAN+U", "program": "dft", "energy_above_hull_meV_per_atom": 0, "magnetic_order": "antiferromagnetic"}, "notes_on_the_results": {"notes": ["In the calculated order, spins are parallel out to 5.99 Å, and opposed in all of the Cr–Cr pairs at 6.42 Å and in all at 7.08 Å. The real crystal's pattern can be another.", "It isn't an altermagnet, since a translation takes one spin's atoms to the other's, which makes the two spins' bands the same at every k-point. None of the orders that were searched is one."]}}